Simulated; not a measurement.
{"material": "amorphous La₅₀Al₄₀Hf₁₀ oxynitride with 31% N", "nominal_atomic_percent": {"Al": 17.08, "Hf": 4.27, "La": 21.35, "N": 17.76, "O": 39.54}, "how_its_cells_were_made": "The learned potential PET-MAD-S 1.6 cooled 6 melts of about 100 atoms (starting temperature 3800 to 4300 K) at 85 to 94 K/ps, with its pressure corrected to DFT's, to 45% of their starting temperature, and then to 300 K in a few ps. VASP, in r²SCAN+rVV10 without spin, then relaxed each glass's atoms and volume at 0 K. Springs kept the hot anions from pairing. So fast a quench leaves more disorder than a real glass has, and the composition may really crystallise or unmix.", "cell": "Number 2 of 6. One cell's values scatter about the glass's.", "atoms_in_the_cell": {"Al": 17, "Hf": 5, "La": 21, "N": 18, "O": 40}, "structure": {"method": "A learned potential's quench, last relaxed in r²SCAN+rVV10 by our DFT code.", "cubic_cell_side_angstrom": 11.412, "positions_angstrom": {"Al": [[5.41, 3.22, 3.29], [9.54, 7.26, 4.55], [6.33, 4.79, 0.45], [1.07, 6.66, 11.23], [0.3, 9.23, 5.75], [0.27, 3.37, 7.69], [5.46, 3.89, 9.0], [6.83, 7.45, 0.93], [3.81, 0.71, 3.72], [5.77, 10.23, 2.79], [3.92, 1.41, 8.89], [7.82, 1.06, 3.89], [4.08, 6.31, 10.44], [4.93, 10.73, 9.88], [1.29, 10.28, 3.34], [6.18, 8.37, 5.24], [4.17, 5.95, 4.38]], "Hf": [[0.24, 9.63, 0.47], [1.93, 3.77, 9.96], [10.65, 4.58, 5.21], [8.63, 9.53, 6.56], [1.05, 7.27, 3.16]], "La": [[8.4, 3.94, 2.7], [9.1, 9.91, 2.92], [8.88, 3.68, 9.47], [2.76, 0.73, 0.54], [7.08, 4.37, 6.02], [2.94, 2.66, 5.94], [0.78, 0.26, 8.32], [3.44, 9.83, 5.99], [10.55, 1.62, 0.52], [6.81, 7.26, 9.08], [11.32, 1.42, 4.09], [9.44, 1.52, 6.79], [9.69, 6.4, 0.44], [8.8, 10.13, 10.11], [6.74, 1.61, 0.21], [2.22, 4.2, 2.38], [3.71, 5.74, 7.46], [10.56, 6.96, 8.26], [3.79, 8.25, 1.5], [6.12, 0.61, 6.94], [2.47, 8.94, 9.45]], "N": [[5.55, 6.48, 0.06], [4.73, 2.59, 7.77], [3.7, 2.48, 3.31], [6.67, 3.69, 10.39], [6.28, 3.43, 1.71], [2.72, 7.23, 11.15], [1.46, 9.02, 2.01], [3.99, 11.03, 8.27], [10.4, 4.59, 7.22], [3.79, 4.61, 9.82], [11.34, 8.05, 10.61], [10.16, 8.31, 5.99], [6.04, 5.3, 7.85], [1.32, 9.53, 7.29], [9.91, 10.5, 0.83], [0.56, 1.92, 6.5], [2.96, 6.48, 3.07], [8.32, 11.39, 5.33]], "O": [[7.62, 5.92, 1.47], [7.05, 11.38, 2.69], [3.89, 9.95, 11.05], [6.52, 9.27, 6.75], [7.87, 8.19, 4.72], [0.57, 6.12, 1.47], [1.1, 10.94, 10.64], [0.6, 3.62, 3.91], [6.73, 2.41, 4.28], [9.53, 3.82, 0.66], [11.39, 6.35, 4.62], [2.34, 1.77, 9.49], [9.17, 1.5, 2.69], [5.53, 4.81, 4.1], [4.88, 7.16, 5.5], [4.74, 1.05, 10.48], [7.63, 2.58, 7.51], [1.86, 4.09, 7.87], [4.3, 7.46, 8.96], [9.45, 2.96, 4.87], [6.62, 10.54, 9.74], [5.24, 9.5, 4.27], [3.19, 4.86, 5.4], [8.97, 5.98, 9.62], [10.03, 7.77, 2.88], [1.61, 8.76, 4.61], [4.52, 0.62, 5.36], [8.67, 8.41, 8.3], [0.63, 5.32, 10.16], [0.9, 0.35, 2.11], [4.3, 11.12, 2.31], [8.01, 8.1, 11.24], [1.66, 2.92, 0.45], [11.18, 2.58, 9.22], [6.23, 8.79, 1.88], [11.18, 10.44, 4.36], [8.79, 1.29, 10.52], [2.33, 11.35, 4.33], [8.91, 5.56, 4.67], [9.7, 10.85, 7.83]]}}, "density": {"method": "The volume that VASP's r²SCAN+rVV10 gave after the learned potential's quench.", "known_error": "It was 4% from the measured density (root mean square) in 45 oxide glasses and dense films.", "g_per_cm3": 5.76}, "thermal_conductivity": {"method": "Calculated by the harmonic theory of Allen and Feldman, in r²SCAN+rVV10 without spin, by our plane-wave PAW DFT code. That relaxed the cell's atoms again at its volume, to 0.003 eV/Å, and found its force constants by perturbation theory, at 500 eV and Γ. They were interpolated to 4×4×4 wavevectors, with the long-ranged forces of the Born charges. A mode's diffusivity sums its couplings to the others by the heat flux, and we gave that sum's delta function a Gaussian's standard deviation of 1.1 meV, which is four spacings of the lower half of the modes. The modes have Bose–Einstein statistics, and the structure is frozen at every temperature. Anharmonicity, the long free paths of sound waves, any electrons' heat and a film's interfaces are left out.", "known_error": "It usually reads low, and it failed its check on films. For about 55 bulk oxide glasses at room temperature, it gave a median 0.8 of the measured value, and 0.65 to 1.1 for eight in ten. About a quarter of those were measured as diffusivities, which we multiplied by our own heat capacities. For 19 oxide and nitride films the median was 0.8 too, but that range was 0.5 to 1.6, and it predicted the changes between one laboratory's films no better than assuming none. In–Zn and In–Ga–Zn oxides read 0.45 to 0.75, and no oxide of Hf or Zr could be checked. Other temperatures are nearly unchecked, and the cold values can be much lower still, as Si₃N₄'s was at 100 K.", "at_300_k_w_per_m_k": 0.749, "along_x_y_and_z_at_300_k_w_per_m_k": [0.731, 0.819, 0.697], "by_temperature_w_per_m_k": {"100 K": 0.38, "150 K": 0.521, "200 K": 0.624, "250 K": 0.697, "300 K": 0.749, "400 K": 0.813, "500 K": 0.848, "600 K": 0.869}}, "dielectric_response": {"method": "Perturbation theory in r²SCAN+rVV10 by our DFT code, on a shifted 2×2×2 mesh, with the ions' part from the harmonic modes at Γ. One soft mode can dominate that part in a cell.", "known_error": "These weren't themselves checked against measurements. In 356 oxide cells both constants were a median 2% above those of a method in VASP, whose static constant erred by about 25% against measured oxides. That one was 1.6 to 1.8 times too high for five of nine films with much La or Zr, and only 0.4 to 0.6 of the four highest measured constants, those of Nb₂O₅, SrTa₂O₆, LaLuO₃ and a bismuth borate.", "electronic_dielectric_constant": 4.52, "static_dielectric_constant": 22.0, "mean_born_charges_e": {"Al": 2.58, "Hf": 4.3, "La": 4.0, "N": -2.88, "O": -2.44}}, "run_times": ["r²SCAN+rVV10 relaxation, perturbation theory with a field and Allen–Feldman sums in our DFT code (101 atoms): 668 s on 16 vCPUs (AMD EPYC)."]}